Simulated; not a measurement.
{"formula": "Ca9CdO10", "space_group": "C2/m", "property": "point defect", "of": {"defect": "Cl on O's site", "site": ["O", "8j", 0.2481, 0.1006, 0.248]}, "method": {"name": "r²SCAN supercell at one k-point, searched from several starting structures in PBEsol, relaxed in VASP, given its energies by single points in our DFT code, corrected for its size, and set against HSE06's band edges", "program": "VASP 6.6.1 for the supercells' structures, with our DFT code for their energies, our DFT code for the band edges and the permittivity, and pydefect 0.10.1 for the correction", "known_error": "Twenty donors' levels were 0.15 eV from measured ones on average, but the seven deeper than 0.1 eV were 0.4 off and the worst 1.4; formation energies were 0.5 eV off for Schottky and Frenkel pairs, nearly all in halides, and a like calculation of neutral oxygen vacancies was 0.8 eV off. All those tests but the oxygen vacancies' had VASP's energies for the supercells, and not our DFT code's. The cells weren't relaxed again in our DFT code, which would usually change the energies only slightly."}, "notes": ["Charges from +1 to −3 were calculated, in a supercell of 60 atoms whose images lie 9.6 Å apart. There, at one mean-value k-point, away from Γ, VASP relaxed 21 defect structures with PBEsol, and then, with r²SCAN, the best at each charge that the defect held. A relaxation stops, often at its first step in the second functional, once it is predicted to gain under 4 meV more in the first or 8 meV in the second, and that gain is counted. One that runs out of steps may have up to 50 meV left. The size correction (after Kumagai and Oba) uses a static permittivity of 14.3. Of three sites it is on the one that is lowest at a charge of +1, by 0.10 and 0.12 eV in PBEsol. Its other charges were started only there, and on another site its levels may differ.", "The remaining notes are on the crystal's structure and ground state.", "The gap in r²SCAN is typically 20 to 30% too narrow, by our tests."], "caution": "Some of these results are doubtful; see the notes after them.", "values": {"host_band_gap_eV": 5.09, "stable_charges": [1, 0], "further_charges_may_be_stable": true, "transition_levels": [{"charges": "+1/0", "above_valence_band_eV": null, "below_conduction_band_eV": null}], "formation_energy_with_fermi_level_at_valence_band_top_eV": {"+1": -0.91, "0": null}, "formation_energy_with_fermi_level_in_mid_gap_eV": 1.63, "growth_for_these_energies": {"favours_the_defect": "most", "chemical_potentials_from_elements_at_0_K_eV": {"Cl": -2.24, "O": -2.62}, "in_equilibrium_with": ["elemental Cd", "solid Ca₁₀CdO₁₁ (structure by analogy)", "solid Ca₅CdO₆ from OQMD", "solid Ca₄OCl₆ from the Materials Project"]}, "unpaired_electrons": {"+1": 0, "0": 1}}, "structure": {"cell": {"a": 5.859, "b": 16.909, "c": 5.859, "beta": 109.48}, "sites": [["Ca", "2a", 0, 0, 0], ["Ca", "4g", 0, 0.2006, 0], ["Ca", "4g", 0, 0.4008, 0], ["Ca", "4h", 0, 0.0994, 0.5], ["Ca", "4h", 0, 0.301, 0.5], ["Cd", "2d", 0, 0.5, 0.5], ["O", "4i", 0.2477, 0, 0.7522], ["O", "8j", 0.2481, 0.1006, 0.248], ["O", "8j", 0.2501, 0.1998, 0.75]], "relaxed_in": "r²SCAN", "starting_structure": "a guess, made by putting other elements into another crystal's structure, and relaxing or resizing it with learned potentials"}, "ground_state": {"method": "r²SCAN", "program": "our DFT code", "energy_above_hull_meV_per_atom": 0, "magnetic_order": "none"}, "notes_on_the_results": {"notes": ["Aligned by the mean electrostatic potential, HSE06's valence-band top lies 0.70 eV below r²SCAN's, and its conduction-band bottom 0.22 eV above r²SCAN's, whose gap is 4.17 eV with the supercell's settings. Unless it is said below, a deep level stays put while those edges move, so its depth changes by that edge's shift.", "The formation energies and levels are from single points in our DFT code with r²SCAN, at the same k-point, on the structures that VASP relaxed: the perfect cell's and the defect's at charges of +1, 0, −1, −2 and −3, and also as the trapped electron distorts it. The elements' energies are our DFT code's too, as the chemical potentials are. The structures, the spins, the orbitals that decide which states count and the relaxation that follows a capture are VASP's. So are r²SCAN's own gap and band edges above.", "At a charge of +1, it has 5 Ca at 2.59 to 2.65 Å and 1 Cd at 2.60 Å, where O had 5 Ca at 2.39 Å and 1 Cd at 2.41 Å. At a charge of −3, it has 1 Cd at 2.60 Å and 5 Ca at 2.62 to 2.69 Å, where O had 5 Ca at 2.39 Å and 1 Cd at 2.41 Å. At a charge of 0 the defect has the localised electron. 41% of its orbital is on one Cd, with 44% in all on five O nearby. The Cd's 5 bonds to O, of 2.21 to 2.43 Å, lengthen by between 0.13 and 0.20 Å, and its bond to Cl, of 2.60 Å, lengthens by 0.13 Å.", "The following capture's numbers are only for information, and aren't settled, since the energy of one of its two charges isn't. At a charge of 0 the defect can capture a hole from the valence-band top, which frees 4.29 eV. The atoms then move, by 1.8 amu^½ Å in mass-weighted distance, and give 1.24 eV to phonons, so the emission peaks at 3.05 eV. Of that relaxation, 0.43 eV is the correction for the cell's size, mostly for the ions' polarisation beyond it. The motion and its forces are only those within the cell. By the forces that set off that motion, the phonons' mean energy is 54 meV, and so the Huang–Rhys factor is 23. That makes the band 0.61 eV wide at half its height in the cold, and 0.69 eV at 300 K. The two states' parabolas cross 1.9 eV up, which is the classical barrier to capture without light. Any error in HSE06's gap passes into these energies.", "At a charge of 0 the electron is loosely trapped. In our tests such ones came out up to 1.1 eV deeper than in HSE06, so that charge's energy and levels aren't settled. A charge more negative than −1 would be unusual for this defect, and isn't counted. Its last electrons may be trapped on the host's atoms beside it. Whether a charge more negative than 0 is stable isn't known, since that turns on an energy that this method can't give.", "A localised carrier's energy is from an orbital of the distorted cell without it, and moves with its band edge from r²SCAN to HSE06.", "Cl₂ and O₂ are taken as no richer than at 1000 K and 1 bar, and all else is at 0 K. With the Fermi level less than 0.91 eV above the valence-band top its energy is below zero, so it would form until it had pushed the Fermi level back.", "Only the nearest neighbours are listed, so longer bonds may be left out. HSE06 often makes so wide a gap too narrow, by a few tenths of an eV or, in the widest, by over 2 eV, so levels may lie further from one edge or both than is given, and one just inside the true gap may be missed. The edges' error also passes into the formation energies of charged states, and of those with a shallow or localised carrier.", "At one or more charges, the potentials at the distant atoms, on which the correction for the supercell's size is aligned, disagree among themselves. So that correction is unusually uncertain there, and the values that it's likeliest to spoil aren't given."]}, "run_times": {"this_property": ["Our DFT code, r²SCAN single point (20 atoms, 40 k-points): 22 s on 4 vCPUs (Intel Xeon).", "Our DFT code, HSE06 single point with band energies (20 atoms, 24 k-points, bands at 4 k-points): 3.2 min on 16 vCPUs (Intel Xeon).", "Our DFT code, r²SCAN single point with band energies (20 atoms, 75 k-points, bands at 4 k-points): 43 s on 4 vCPUs (Intel Xeon).", "Our DFT code, r²SCAN DFPT Γ-point phonons, permittivity and Born charges with their ground state (20 atoms, 40 k-points, further k-points of its own for the field's response): 29 s on 16 vCPUs (AMD EPYC).", "pydefect, finite-size charge corrections, 28 runs: 2 to 4 s each on 4 vCPUs, summing to 86 s.", "Our DFT code, r²SCAN single point, 7 runs (60 atoms, 1 k-point): from 17 s to 39 s (spin-polarised, charged cell) on 4 vCPUs (Intel Xeon), summing to 2.8 min.", "Our DFT code, r²SCAN single point with band energies (20 atoms, 75 k-points, bands at 13 k-points): 23 s on 4 vCPUs (Intel Xeon).", "Its runs, timed or not, include those on the perfect crystal, and any on an element, but not those behind its hull of competing phases."]}}